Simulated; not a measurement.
{"material": "amorphous SiO₂/largely crystalline HfO₂ with an oxide layer of 75% Ta and 25% Al", "family": "dipole layers between amorphous silica and largely crystalline hafnia", "design": {"dopant": "Al", "codopant": "Ta", "share": 75}, "added_cations_1e14_per_cm2": {"Al": 1.81, "Ta": 5.44}, "method": "Learned potentials made this structure. NEP89 quenched the two films, and PET-MAD relaxed them, and then, with every mass set to 25 u, melted the middle of the stack at 5000 K, held it at 3200 K for 4.5 ps, cooled it to 1400 K in 9 ps and then to 100 K, and relaxed it. r²SCAN at 500 eV (PAW, Γ point, dipole correction) then relaxed it for up to 12 steps, towards 0.12 eV/Å. Atoms tagged 0 stayed where the potentials put them, and those tagged 2 moved as one body. The undoped stacks' and crystalline oxides' values were calculated beforehand in the DFT code, with the same PAW files. A threshold shift is the vacuum step of a blank, which is the same stack with a layer of HfO₂, less this stack's.", "check_against_measurements": "This method missed its check: for six elements, differences between mean shifts were 0.32 V off, where 0.25 was allowed and predicting no change gives 0.44. That supports a large change's direction, and not its size. The other quantities are unchecked. Measured with Al alone, in other stacks: +40 mV for each 10¹⁴/cm² (Suarez-Segovia et al., IEEE Electron Device Letters), and +0.12 V for 0.56 nm of its oxide (Zheng et al., IEEE Transactions on Electron Devices, 2022).", "limits": "There is no silicon channel, gate metal or fixed charge, and the layer was put at the interface by hand. The potentials have no explicit long-range electrostatics. PET-MAD's energies favour large dipoles more than r²SCAN's do, so it probably exaggerates differences between layers. The slab's free faces can set its gap. The melt's height is fixed by an assumed volume for each oxide, which the added thickness mostly repeats.", "note": "This is one small glass. Its step scatters from glass to glass by 0.6 to 1.2 V, depending on the layer, so only the mean of many is a prediction. A state's shares are as the DFT code divides it among the atoms, and another division would give other shares.", "zero_of_the_shifts": "The blank only adds HfO₂ to HfO₂, which should shift nothing, yet its vacuum step lies 0.26 ± 0.05 V from that of the stack with no layer, for an unknown cause. So the zero of these shifts is unsure by about that much, and those from the blank were mostly more negative than the measured ones.", "threshold_shift_of_all_cells_V": {"mean": 0.017, "standard_error": 0.079, "cells": 126, "mean_from_the_stack_with_no_layer": 0.278}, "r2SCAN": {"vacuum_step_hafnia_less_silica_eV": -2.363, "slab_gap_eV": 3.414, "highest_filled_state_shares": {"Si": 0.01, "O": 0.96, "Hf": 0.03, "Ta": 0.01, "Al": 0.0}, "lowest_empty_state_shares": {"Si": 0.0, "O": 0.39, "Hf": 0.4, "Ta": 0.21, "Al": 0.0}, "threshold_shift_V": 0.737, "largest_force_left_eV_per_angstrom": 0.085, "dopants": {"Al": {"effective_coordination_number": 4.36, "oxygen_bond_angstrom": 1.803, "share_of_its_oxygens_on_Si": 0.11, "share_of_its_oxygens_on_Hf": 1.0}, "Ta": {"effective_coordination_number": 5.46, "oxygen_bond_angstrom": 1.966, "share_of_its_oxygens_on_Si": 0.21, "share_of_its_oxygens_on_Hf": 0.79}}, "Si_O_Si_bridges": 42, "oxygens_on_one_Si": 12, "O_O_bonds": 0}, "structure_from_the_learned_potentials": {"cell_angstrom": [10.5, 10.5, 29.0], "elements": "Si Si O O Si O O Si O Si Si Si O O O O Si Si O O O O Si O O O O O Si O Si O O O O O Si O Si O Si O O O O O O O O O Si O Si Si Si Si O Si O O O O O Si Si O O O O O O Si O O O O O O Hf O O O O O Hf O O Hf O Hf O O Hf O O O Hf Hf O Hf Hf O O Hf O O O O Hf Hf O Hf Hf Hf O O O O Hf O O O O O O O Hf O Hf Hf O O Hf O O O O Hf Hf Hf O Hf O O O O O Ta O O O Al O O O O O Ta Ta Ta O Ta Ta O O O Al O O O", "tags": "10011110111001011101001010100101101010011100011111101000111000010011101011221221211222222111112112122221121222212121111222111111212221212121112211111111111111111111111111", "positions_angstrom": [[4.306, 2.055, 13.426], [10.06, 7.42, 6.151], [2.42, 7.739, 7.29], [3.754, 8.159, 9.619], [9.563, 0.973, 12.372], [0.51, 3.29, 9.304], [6.459, 3.557, 10.267], [6.4, 3.985, 6.698], [6.829, 0.72, 10.928], [1.945, 0.452, 12.268], [9.626, 2.86, 10.027], [7.18, 6.887, 5.845], [9.618, 8.591, 7.203], [5.527, 0.932, 13.393], [2.889, 2.609, 8.214], [0.562, 9.289, 9.561], [1.693, 2.745, 17.065], [7.484, 4.561, 9.496], [6.654, 5.325, 5.755], [1.749, 4.296, 16.484], [2.307, 5.9, 5.494], [6.117, 7.909, 5.114], [5.143, 4.034, 11.069], [0.992, 3.598, 6.688], [4.068, 4.288, 9.883], [8.722, 7.001, 5.285], [10.183, 4.614, 20.124], [6.251, 1.048, 8.262], [8.091, 9.01, 7.568], [4.7, 2.992, 12.191], [3.432, 8.661, 8.14], [1.898, 0.663, 10.62], [2.876, 1.524, 13.004], [0.709, 1.144, 8.135], [8.936, 4.304, 10.09], [4.889, 4.062, 7.267], [7.597, 7.255, 10.935], [2.571, 5.163, 7.968], [4.986, 8.916, 5.739], [3.915, 7.43, 12.008], [1.498, 0.058, 9.123], [0.366, 8.152, 12.062], [0.806, 8.001, 5.247], [0.138, 6.085, 6.912], [6.625, 2.439, 6.117], [6.861, 9.504, 13.155], [8.618, 1.801, 9.268], [7.954, 7.125, 12.529], [9.847, 2.308, 11.502], [7.143, 6.053, 9.946], [4.63, 8.383, 10.943], [2.778, 10.134, 8.133], [10.097, 8.853, 10.826], [1.266, 2.675, 8.023], [3.678, 4.028, 8.334], [6.469, 0.862, 6.637], [5.415, 5.339, 11.974], [6.041, 10.465, 12.127], [3.888, 4.983, 14.472], [7.447, 4.266, 7.897], [7.717, 10.283, 6.581], [4.834, 8.659, 7.346], [3.55, 8.438, 5.053], [7.4, 0.723, 9.401], [1.484, 5.181, 6.742], [7.299, 7.582, 7.331], [3.169, 7.336, 14.409], [7.89, 9.716, 9.008], [8.392, 1.232, 13.417], [5.354, 0.035, 5.712], [4.674, 9.932, 11.442], [2.321, 7.546, 5.675], [4.827, 4.338, 20.069], [7.311, 3.667, 17.196], [3.627, 4.375, 23.896], [6.072, 7.869, 23.944], [7.55, 0.629, 20.265], [6.392, 6.118, 22.132], [7.509, 0.87, 22.412], [4.994, 9.301, 18.754], [3.671, 6.114, 21.936], [5.371, 6.597, 19.09], [2.755, 7.96, 20.274], [8.926, 9.617, 21.935], [7.51, 4.369, 22.418], [8.88, 7.87, 23.892], [3.626, 0.87, 23.887], [2.26, 7.867, 22.413], [6.067, 0.865, 23.937], [3.823, 2.604, 19.724], [1.461, 7.035, 16.466], [0.512, 0.685, 13.039], [8.982, 9.56, 19.682], [2.318, 9.542, 18.307], [8.874, 0.872, 23.888], [6.09, 6.848, 14.344], [10.395, 5.732, 15.74], [10.174, 6.117, 23.521], [10.271, 7.777, 19.81], [2.261, 4.369, 22.418], [4.925, 9.615, 23.515], [6.391, 2.62, 22.129], [1.146, 9.618, 22.134], [6.253, 0.533, 18.764], [0.93, 9.166, 14.978], [6.071, 4.364, 23.947], [7.633, 4.732, 20.197], [8.919, 2.623, 21.935], [4.923, 6.116, 23.523], [2.257, 0.869, 22.416], [3.67, 2.625, 21.937], [7.225, 0.409, 14.888], [7.512, 7.867, 22.417], [1.11, 7.901, 18.23], [1.142, 6.117, 22.126], [2.307, 6.035, 18.533], [6.667, 8.864, 15.774], [7.859, 7.787, 20.336], [0.079, 2.532, 20.268], [8.878, 4.375, 23.893], [3.674, 9.615, 21.931], [1.14, 2.618, 22.126], [4.526, 7.256, 16.769], [4.245, 2.476, 14.996], [10.063, 0.78, 19.825], [2.266, 4.14, 20.235], [3.228, 5.94, 16.155], [7.532, 9.498, 18.267], [10.173, 9.617, 23.522], [6.316, 4.725, 18.645], [0.822, 7.865, 23.943], [0.816, 0.869, 23.945], [4.922, 2.618, 23.522], [10.194, 9.33, 17.717], [0.821, 4.365, 23.944], [10.239, 5.948, 18.043], [3.63, 7.868, 23.886], [3.729, 6.028, 19.914], [10.172, 2.618, 23.52], [6.175, 7.952, 17.594], [4.711, 0.788, 20.08], [10.301, 10.434, 16.041], [6.396, 9.616, 22.124], [8.92, 6.12, 21.935], [5.949, 0.89, 16.694], [7.639, 6.381, 18.156], [8.752, 6.825, 15.363], [4.619, 6.31, 13.41], [0.682, 3.078, 18.388], [2.439, 9.495, 12.709], [8.973, 7.816, 10.287], [0.981, 4.836, 18.852], [8.846, 9.528, 14.797], [6.239, 8.155, 10.817], [4.803, 4.548, 17.046], [9.34, 10.198, 11.367], [2.307, 0.987, 20.301], [1.516, 8.064, 13.647], [5.482, 2.791, 16.426], [8.896, 6.215, 19.678], [1.071, 1.489, 16.299], [7.726, 7.931, 14.294], [3.395, 9.793, 19.778], [3.124, 2.427, 17.806], [6.831, 2.643, 15.042], [9.647, 3.975, 15.487], [8.362, 2.981, 15.941], [8.706, 1.236, 16.189], [0.7, 6.338, 14.045], [5.634, 2.56, 18.573]]}, "structure_after_r2SCAN": {"cell_angstrom": [10.5, 10.5, 29.0], "elements": "Si Si O O Si O O Si O Si Si Si O O O O Si Si O O O O Si O O O O O Si O Si O O O O O Si O Si O Si O O O O O O O O O Si O Si Si Si Si O Si O O O O O Si Si O O O O O O Si O O O O O O Hf O O O O O Hf O O Hf O Hf O O Hf O O O Hf Hf O Hf Hf O O Hf O O O O Hf Hf O Hf Hf Hf O O O O Hf O O O O O O O Hf O Hf Hf O O Hf O O O O Hf Hf Hf O Hf O O O O O Ta O O O Al O O O O O Ta Ta Ta O Ta Ta O O O Al O O O", "tags": "10011110111001011101001010100101101010011100011111101000111000010011101011221221211222222111112112122221121222212121111222111111212221212121112211111111111111111111111111", "positions_angstrom": [[4.288, 1.97, 13.32], [10.06, 7.42, 6.151], [2.42, 7.739, 7.29], [3.719, 8.094, 9.596], [9.581, 0.859, 12.292], [0.501, 3.316, 9.285], [6.445, 3.456, 10.189], [6.4, 3.985, 6.698], [6.862, 0.727, 10.89], [1.93, 0.367, 12.213], [9.646, 2.83, 10.018], [7.18, 6.887, 5.845], [9.618, 8.591, 7.203], [5.505, 0.847, 13.298], [2.889, 2.609, 8.214], [0.591, 9.243, 9.482], [1.768, 2.666, 16.765], [7.484, 4.491, 9.489], [6.654, 5.325, 5.755], [1.811, 4.211, 16.183], [2.307, 5.9, 5.494], [6.117, 7.909, 5.114], [5.155, 3.956, 11.009], [0.992, 3.598, 6.688], [4.072, 4.321, 9.872], [8.722, 7.001, 5.285], [10.252, 4.517, 19.855], [6.251, 1.048, 8.262], [8.091, 9.01, 7.568], [4.641, 2.873, 12.055], [3.432, 8.661, 8.14], [1.855, 0.649, 10.591], [2.843, 1.429, 12.975], [0.709, 1.144, 8.135], [8.903, 4.243, 10.168], [4.889, 4.062, 7.267], [7.615, 7.222, 10.77], [2.571, 5.163, 7.968], [4.986, 8.916, 5.739], [4.078, 7.365, 11.945], [1.489, 0.044, 9.091], [0.416, 8.017, 11.918], [0.806, 8.001, 5.247], [0.138, 6.085, 6.912], [6.625, 2.439, 6.117], [6.842, 9.416, 13.018], [8.639, 1.798, 9.225], [7.95, 7.076, 12.361], [9.932, 2.189, 11.445], [7.108, 5.986, 9.878], [4.688, 8.34, 10.841], [2.778, 10.134, 8.133], [10.131, 8.754, 10.715], [1.266, 2.675, 8.023], [3.678, 4.028, 8.334], [6.469, 0.862, 6.637], [5.532, 5.2, 11.952], [6.047, 10.419, 12.018], [4.003, 4.908, 14.337], [7.447, 4.266, 7.897], [7.717, 10.283, 6.581], [4.834, 8.659, 7.346], [3.55, 8.438, 5.053], [7.42, 0.729, 9.366], [1.484, 5.181, 6.742], [7.299, 7.582, 7.331], [3.311, 7.274, 14.295], [7.913, 9.719, 9.004], [8.388, 1.157, 13.296], [5.354, 0.035, 5.712], [4.698, 9.899, 11.299], [2.321, 7.546, 5.675], [4.854, 4.284, 19.805], [7.367, 3.563, 16.979], [3.698, 4.296, 23.604], [6.144, 7.79, 23.652], [7.625, 0.561, 19.996], [6.463, 6.038, 21.84], [7.58, 0.79, 22.12], [5.064, 9.222, 18.538], [3.742, 6.035, 21.643], [5.515, 6.547, 18.926], [2.813, 7.887, 19.989], [8.997, 9.538, 21.643], [7.581, 4.289, 22.126], [8.951, 7.79, 23.6], [3.697, 0.791, 23.595], [2.332, 7.787, 22.121], [6.138, 0.786, 23.644], [3.87, 2.544, 19.454], [1.504, 6.933, 16.207], [0.502, 0.549, 13.037], [9.053, 9.491, 19.382], [2.383, 9.465, 18.015], [8.945, 0.792, 23.596], [6.262, 6.66, 14.361], [10.519, 5.575, 15.426], [10.245, 6.038, 23.229], [10.342, 7.711, 19.523], [2.332, 4.289, 22.126], [4.997, 9.536, 23.223], [6.462, 2.54, 21.837], [1.217, 9.539, 21.842], [6.3, 0.457, 18.54], [0.964, 8.976, 14.767], [6.142, 4.285, 23.655], [7.713, 4.643, 19.941], [8.991, 2.543, 21.643], [4.994, 6.037, 23.231], [2.328, 0.79, 22.124], [3.742, 2.546, 21.645], [7.22, 0.302, 14.742], [7.583, 7.788, 22.125], [1.135, 7.845, 17.92], [1.213, 6.038, 21.834], [2.387, 5.92, 18.245], [6.728, 8.797, 15.591], [7.935, 7.706, 20.046], [0.203, 2.438, 19.958], [8.949, 4.296, 23.601], [3.745, 9.536, 21.639], [1.212, 2.539, 21.834], [4.538, 7.214, 16.67], [4.233, 2.422, 14.871], [10.134, 0.697, 19.546], [2.283, 4.008, 19.948], [3.295, 5.878, 15.996], [7.581, 9.429, 18.016], [10.244, 9.538, 23.23], [6.392, 4.648, 18.418], [0.894, 7.786, 23.651], [0.888, 0.79, 23.653], [4.994, 2.539, 23.23], [10.258, 9.275, 17.41], [0.892, 4.286, 23.651], [10.312, 5.865, 17.794], [3.701, 7.789, 23.594], [3.822, 5.994, 19.613], [10.243, 2.539, 23.228], [6.248, 7.867, 17.386], [4.734, 0.723, 19.813], [10.374, 10.379, 15.713], [6.468, 9.537, 21.832], [8.991, 6.04, 21.643], [5.952, 0.808, 16.495], [7.719, 6.274, 17.876], [8.951, 6.785, 15.116], [4.787, 6.242, 13.347], [0.741, 3.001, 18.067], [2.482, 9.403, 12.545], [9.01, 7.732, 10.131], [1.043, 4.748, 18.58], [8.886, 9.459, 14.576], [6.289, 8.157, 10.622], [4.864, 4.493, 16.884], [9.368, 10.073, 11.313], [2.329, 0.94, 20.01], [1.636, 7.911, 13.451], [5.523, 2.722, 16.245], [8.984, 6.129, 19.393], [1.164, 1.41, 15.993], [7.81, 7.849, 14.127], [3.441, 9.723, 19.488], [3.196, 2.359, 17.528], [6.835, 2.561, 14.843], [9.67, 3.858, 15.238], [8.387, 2.875, 15.699], [8.743, 1.141, 16.001], [0.907, 6.126, 13.774], [5.699, 2.49, 18.368]]}, "run_times": ["melt and quench of 2 cells with the learned potential PET-MAD, 64 runs (170 atoms): 2,696 to 5,265 s each on 4 vCPUs (AMD EPYC, Intel Xeon).", "r²SCAN relaxation, 128 runs (170 atoms): 122 to 1,030 s each on 16 vCPUs (AMD EPYC, Intel Xeon).", "HSE06 single point, 4 runs (170 atoms): 577 to 1,175 s each on 16 vCPUs (Intel Xeon)."]}